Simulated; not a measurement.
{"formula": "Hf3Ni2Ru", "space_group": "P4/mmm", "property": "electric field gradients and quadrupole couplings", "method": {"name": "r²SCAN", "program": "our DFT code", "known_error": "In our tests on 74 crystals, 83 quadrupole couplings of various elements lay typically 10% from the measured ones, and within 25% four times in five, though small ones can be far off."}, "notes": ["The gradients are for atoms at rest. Vzz is the tensor's principal value of largest size. A coupling is the size of eQVzz/h, for the isotope's tabulated quadrupole moment Q (Stone, IAEA, INDC(NDS)-0833, 2021). A site's number counts its element's sites in the structure's order.", "Spin–orbit coupling is left out, which can move the gradients at and beside Hf. In our tests it moved some heavy elements' by next to nothing, and Bi's in Bi₂Se₃ by over half.", "The gradient at Ni is less sure than the known error says. In our repeats of gradients over 0.3 × 10²¹ V/m² that passed our other checks, our DFT code's and VASP's sizes differed by over a quarter at 17 of 48 sites of Ni and 12 of 44 of Ir, against 4% of all others."], "caution": "Some of these results are doubtful; see the notes after them.", "values": {"sites": {"Hf1": {"Vzz_1e21_V_per_m2": -4.11, "asymmetry": 0.0, "Vzz_axis": "along c", "isotope": "177Hf", "quadrupole_coupling_size_MHz": 335, "highest_NQR_line_MHz": 71.7}, "Hf2": {"Vzz_1e21_V_per_m2": 0.74, "asymmetry": 0.0, "Vzz_axis": "along c", "isotope": "177Hf", "quadrupole_coupling_size_MHz": 60.0, "highest_NQR_line_MHz": 12.9}, "Ni": {"Vzz_1e21_V_per_m2": -0.4, "asymmetry": 0.0, "isotope": "61Ni", "quadrupole_coupling_size_MHz": 1.58, "highest_NQR_line_MHz": 0.788}, "Ru": {"Vzz_1e21_V_per_m2": 1.34, "asymmetry": 0.0, "isotope": "101Ru", "quadrupole_coupling_size_MHz": 14.9, "highest_NQR_line_MHz": 4.48}}}, "structure": {"cell": {"a": 3.171, "c": 9.659}, "sites": [["Hf", "1a", 0, 0, 0], ["Hf", "2g", 0, 0, 0.3297], ["Ni", "2h", 0.5, 0.5, 0.1706], ["Ru", "1d", 0.5, 0.5, 0.5]], "relaxed_in": "r²SCAN", "starting_structure": "a calculated one from the Alexandria database"}, "ground_state": {"method": "r²SCAN", "program": "our DFT code", "energy_above_hull_meV_per_atom": 90, "magnetic_order": "none"}, "notes_on_the_results": {"notes": ["At Ni and Ru, a coarser mesh of k-points may change the gradient by up to a quarter, or by 0.04 × 10²¹ V/m² where it is small."]}, "run_times": {"this_property": ["Our DFT code, r²SCAN single point with electric field gradients (6 atoms, 3,888 k-points): 11 s on 16 vCPUs (AMD EPYC).", "Our DFT code, r²SCAN single point with electric field gradients (6 atoms, 1,960 k-points): 33 s on 4 vCPUs (AMD EPYC).", "Together these used 5.1 vCPU-minutes."]}}